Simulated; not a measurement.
{"formula": "Sc", "space_group": "P6_3/mmc", "property": "relaxed structure and ground state", "method": {"name": "r²SCANh", "program": "dft", "in_general": "The crystal is relaxed with density functional theory in a plane-wave PAW code, using r²SCANh, a hybrid of r²SCAN with a tenth of exact exchange, with spin. DFT starts from a learned potential's guess (PET-MAD or PET-OMat) where that lies near the starting structure, and from the starting structure too where the guess goes far. A few collinear magnetic orders are tried wherever a moment survives, and the relaxation keeps the starting symmetry unless such an order lowers it. All this is at 0 K, for perfectly ordered crystals, without zero-point energy, spin–orbit coupling, a Hubbard U or long-range dispersion forces. Here r²SCAN relaxes each crystal first and searches its magnetic orders. r²SCANh then relaxes it again on a coarser k-mesh, and its energy is corrected to the usual mesh by the change that r²SCAN shows between the two. That leaves an error of about 2 meV per atom in an insulator, and up to 20 in a metal. Where both functionals give a crystal no moments and a gap of over 0.15 eV, and r²SCAN shows that the coarser mesh displaces its structure, that is corrected in the same way.", "caveats": ["In a magnetic alloy or element, r²SCANh has several states of the d orbitals, and one of lower symmetry may lie below this one. In our tests in HSE06 one did in four of eight such metals, by 0.04 to 0.21 eV per atom. Opposed spins can themselves lower the symmetry and reach such a state, so the difference between the two orders may be off by as much."]}, "notes": ["In a magnetic alloy or element, r²SCANh has several states of the d orbitals, and one of lower symmetry may lie below this one. In our tests in HSE06 one did in four of eight such metals, by 0.04 to 0.21 eV per atom. Opposed spins can themselves lower the symmetry and reach such a state, so the difference between the two orders may be off by as much.", "r²SCANh began from r²SCAN's result, and ran on a coarser k-mesh. Its energy is corrected to the usual mesh by the change that r²SCAN shows between the two, which in a metal leaves it uncertain by 5 to 20 meV per atom."], "values": {"volume_Å3_per_atom": 25.01, "density_g_per_cm3": 2.98, "formation_energy_eV_per_atom": 0.0, "band_gap_eV": 0.0, "magnetic_order": "ferromagnetic", "net_spin_moment_μB_per_formula_unit": 0.75, "largest_atomic_spin_moment_μB": 0.5}, "structure": {"cell": {"a": 3.286, "c": 5.349}, "sites": [["Sc", "2c", "1/3", "2/3", 0.25]], "relaxed_in": "r²SCANh", "starting_structure": "a measured one from the Crystallography Open Database", "before_relaxation": {"space_group": "P6_3/mmc", "cell": {"a": 3.309, "c": 5.268}, "sites": [["Sc", "2c", "1/3", "2/3", 0.25]]}}, "measured": ["Measured at an unlisted temperature: a = 3.309 Å and c = 5.268 Å (Saw et al., Physical Review B, 1983; COD 9011704). The relaxed volume is 0.1% larger."], "notes_on_the_results": {"notes": ["Relaxed Sc: space group P6_3/mmc, 2 atoms in the primitive cell, 25.01 Å³ per atom, 2.98 g/cm³", "Neighbours: Sc has 12 Sc (6 at 3.28 and 6 at 3.29 Å) [anticuboctahedron].", "Formation energy: 0.000 eV per atom, from hcp Sc (space group P6_3/mmc, ferromagnetic in the lowest state that our search found in r²SCANh, unlike the real metal; the moments lower it by about 75 meV per atom).", "Magnetism: ferromagnetic, with a net moment of 0.75 μB per formula unit (μ₀M = 0.351 T). The moments within atomic spheres, whose radii are about 0.4 of each atom's shortest bond and so grow with it, are Sc 0.50 μB. r²SCAN searched the magnetic orders from eight collinear starts, and its best with opposed spins was then relaxed in r²SCANh too. In r²SCANh that lies 15.1 meV per Sc above parallel spins, give or take 20 on these k-meshes, which is too little to rank them. In r²SCAN itself, the best order with opposed spins lies 13.5 meV per Sc above parallel spins.", "r²SCAN had relaxed the crystal to 24.95 Å³ per atom.", "Band gap (r²SCANh): none, so it is a metal."]}, "run_times": {"this_calculation": ["r²SCAN single point, 12 runs: from 2 s (2 atoms, 245 k-points, spin-polarised) to 22 s (4 atoms, 784 k-points, spin-polarised, light settings) on 4 vCPUs, summing to 2.0 min.", "r²SCAN single point, 3 runs (spin-polarised): from 18 s (4 atoms, 784 k-points, light settings) to 37 s (8 atoms, 384 k-points, light settings) on 16 vCPUs, summing to 77 s.", "r²SCAN relaxation (2 atoms, 2,250 k-points, spin-polarised, 4 steps): 19 s on 4 vCPUs (AMD EPYC).", "r²SCAN relaxation, 4 runs (spin-polarised): from 12 s (4 atoms, 484 k-points, 4 steps) to 18 s (4 atoms, 2,800 k-points, 3 steps) on 16 vCPUs, summing to 60 s.", "r²SCANh single point, 2 runs (spin-polarised): 74 s (2 atoms, 1,152 k-points) and 90 s (4 atoms, 576 k-points) on 16 vCPUs.", "r²SCANh relaxation, 2 runs (spin-polarised, 4 steps): 2.5 min (2 atoms, 1,152 k-points) and 4.6 min (4 atoms, 576 k-points) on 16 vCPUs (AMD EPYC).", "Together these used 3.4 vCPU-hours."]}}